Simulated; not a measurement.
{"formula": "La6Bi2SbSe3", "space_group": "C2/m", "property": "Mössbauer parameters", "of": {"nucleus": "121Sb"}, "method": {"name": "r²SCAN+rVV10", "program": "dft", "known_error": "In our tests its isomer shifts missed 16 measured ones by 0.5 mm/s on average, and its quadrupole couplings missed 83 measured ones of various elements, three of them Sb's, by 10% in the median."}, "notes": ["The parameters are for atoms at rest. Velocities are for the γ ray of 37.13 keV. The coupling is eQVzz, for the ground level's tabulated quadrupole moment Q of −543 mb (Stone, IAEA, INDC(NDS)-0833, 2021).", "The isomer shift is against InSb, from the density at the nucleus by a straight line that is fitted to the measured shifts of 16 sites. In our tests that line put InSb itself at +0.47 mm/s, and not at zero. How well it ranks similar crystals hasn't been tested.", "Spin–orbit coupling is left out, which can move the gradients at and beside Bi and Sb. In our tests it moved some heavy elements' by next to nothing, and Bi's in Bi₂Se₃ by over half."], "values": {"sites": {"Sb": {"isomer_shift_mm_per_s": 1.2, "quadrupole_coupling_mm_per_s": -0.8, "Vzz_1e21_V_per_m2": 1.83, "asymmetry": 0.15, "Vzz_axis": "at 50° to its shortest bond (to La)"}}}, "structure": {"cell": {"a": 19.516, "b": 4.494, "c": 8.946, "beta": 102.89}, "sites": [["La", "4i", 0.1629, 0, 0.5928], ["La", "4i", 0.1685, 0, 0.0736], ["La", "4i", 0.4963, 0, 0.2535], ["Bi", "4i", 0.3333, 0, 0.666], ["Sb", "2a", 0, 0, 0], ["Se", "2c", 0, 0, 0.5], ["Se", "4i", 0.3328, 0, 0.1662]], "relaxed_in": "r²SCAN+rVV10", "starting_structure": "a calculated one from the Alexandria database"}, "ground_state": {"method": "r²SCAN+rVV10", "program": "dft", "energy_above_hull_meV_per_atom": 16, "magnetic_order": "none"}, "notes_on_the_results": {"notes": ["By Löwdin's projections, Sb's valence shell holds 1.52 s and 3.87 p electrons, of which the p orbital along the axis of Vzz holds 1.29 electrons, and the two across it 1.29 each on average. These counts move charge from anions to cations, so they compare only between sites with like neighbours, and to about 0.03 electron. In our tests an imbalance of under 0.2 electron followed the gradient poorly. In a few test crystals an s electron was worth about −19 mm/s of shift, and a p electron +1."]}, "run_times": {"this_property": ["r²SCAN+rVV10 single point with electric field gradients, 2 runs (12 atoms): 25 s (270 k-points) and 41 s (588 k-points) on 16 vCPUs (AMD EPYC).", "r²SCAN+rVV10 single point (12 atoms, 270 k-points): 33 s on 16 vCPUs (AMD EPYC).", "Together these used 26 vCPU-minutes."]}}